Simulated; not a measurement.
{"formula": "CaSn2O5", "space_group": "Cmcm", "property": "Seebeck coefficient against doping and temperature", "of": {"carriers": "holes"}, "method": {"name": "Boltzmann equation at a constant relaxation time, on HSE06's bands with spin–orbit coupling, as our own script fitted them to its levels and r²SCAN's", "program": "The DFT code and BoltzTraP2 26.3.1", "known_error": "In our only tests with gaps over 1 eV in r²SCAN, on three oxides and TiCoSb, whose gaps reach 2.2 eV, it fell short of all 14 measured coefficients, typically by a third. Our checks add no k-points between the lines that a note describes, so a value can occasionally be off by several times what they show, above all where many bands cross near an edge, as in a supercell."}, "notes": ["Each mass is that of one parabolic band with as many holes and the same conductivity or Seebeck coefficient.", "While one sign of carrier conducts, the coefficient depends on how the relaxation time changes with energy, and not on its length. The second set of values has scattering in proportion to the density of states, which in doped crystals missed measurements by more, nearly always falling short, and sometimes had the wrong sign.", "Doping only moves the Fermi level in the static crystal's bands, which is crude at 10²¹ per cm³. Phonon drag and polarons are left out, and whether the crystal can be so doped or so heated isn't calculated.", "The remaining notes are on the crystal's structure and ground state.", "The gap of an oxide of Zn, Cd, In or tetravalent Sn in r²SCAN is often half the real one."], "caution": "Some of these results are doubtful; see the notes after them.", "values": {"net_doping_per_cm3": [1e+18, 1e+19, 1e+20, 1e+21], "seebeck_coefficient_microvolt_per_K": {"300 K": [724, 526, 329, 143], "600 K": [793, 594, 396, 200], "900 K": [828, 630, 431, 234]}, "seebeck_coefficient_with_scattering_by_density_of_states_microvolt_per_K": {"300 K": [681, 483, 286, 108], "600 K": [763, 565, 367, 176], "900 K": [803, 605, 406, 210]}, "seebeck_coefficient_by_axis_microvolt_per_K": {"a": {"300 K": [677, 479, 281, 83], "600 K": [739, 540, 342, null], "900 K": [null, null, null, null]}, "b": {"300 K": [737, 540, 348, 186], "600 K": [825, 627, 429, 233], "900 K": [892, 694, 496, 302]}, "c": {"300 K": [732, 533, 336, 150], "600 K": [797, 599, 401, 204], "900 K": [827, 629, 430, 231]}}, "conductivity_over_relaxation_time_1e18_per_ohm_m_s": {"300 K": [0.0087, 0.087, 0.86, 7.8], "600 K": [0.0068, 0.068, 0.67, 6.3], "900 K": [0.0054, 0.054, 0.53, 5.1]}, "conductivity_over_relaxation_time_by_axis_1e18_per_ohm_m_s": {"a": {"300 K": [0.0037, 0.037, 0.36, 2.5], "600 K": [0.0019, 0.019, 0.18, null], "900 K": [null, null, null, null]}, "b": {"300 K": [0.00059, 0.0058, 0.057, 0.57], "600 K": [0.00056, 0.0056, 0.055, 0.55], "900 K": [0.00055, 0.0055, 0.055, 0.54]}, "c": {"300 K": [0.022, 0.22, 2.2, 20], "600 K": [0.018, 0.18, 1.8, 17], "900 K": [0.014, 0.14, 1.4, 14]}}, "fermi_level_below_the_valence_band_top_eV": {"300 K": [-0.16, -0.1, -0.04, 0.04], "600 K": [-0.37, -0.25, -0.13, 0.0], "900 K": [-0.6, -0.42, -0.24, -0.06]}, "conductivity_mass_in_electron_masses": {"300 K": [3.2, 3.2, 3.3, 3.6], "600 K": [4.2, 4.2, 4.2, 4.5], "900 K": [5.2, 5.2, 5.3, 5.6]}, "seebeck_mass_in_electron_masses": {"300 K": [6.0, 6.0, 5.9, 5.7], "600 K": [5.1, 5.1, 5.0, 4.8], "900 K": [4.4, 4.4, 4.4, 4.3]}, "highest_power_factor_over_relaxation_time_1e10_W_per_m_K2_s": {"300 K": 16, "600 K": 25, "900 K": 28}, "doping_at_that_power_factor_per_cm3": {"300 K": 7e+20, "600 K": 1e+21, "900 K": 1e+21}, "seebeck_coefficient_at_that_power_factor_microvolt_per_K": {"300 K": 166, "600 K": 200, "900 K": 234}, "gap_of_these_bands_eV": 3.23}, "structure": {"cell": {"a": 3.946, "b": 10.77, "c": 10.73}, "sites": [["Ca", "4c", 0, 0.1931, 0.25], ["Sn", "8f", 0, 0.1321, 0.5629], ["O", "4c", 0, 0.8034, 0.25], ["O", "8f", 0, 0.0475, 0.1088], ["O", "8f", 0, 0.3068, 0.0524]], "relaxed_in": "r²SCAN", "starting_structure": "a calculated one from the Alexandria database"}, "ground_state": {"method": "r²SCAN", "program": "dft", "energy_above_hull_meV_per_atom": 98, "magnetic_order": "none"}, "notes_on_the_results": {"notes": ["The bands are r²SCAN's, corrected by a fit to HSE06's own levels at 41 k-points. Near the edges the fit misses a point that is left out of it by about 8 meV, on average.", "The bands have a gap of 3.23 eV, against a gap of 2.28 eV in r²SCAN with spin–orbit coupling.", "Within 0.3 eV of their top, the valence bands have maxima at a point near k = (0.55, 0.01, 0) (2 valleys) and at Γ (one valley, 0.30 eV lower). Here k is in the reciprocal axes of the conventional cell. Valleys with a barrier of under 15 meV between them count as one. Where two bands cross, the interpolation can make the crossing look like a valley.", "The sums count the calculated bands' states within 1.2 eV of the band edges, with BoltzTraP2's limit on the Fermi function's argument (fd._FD_XMAX) set to 60. For the second set, our script finds the mean squared velocity at each energy in bins of 0.005 meV, on up to eight randomly shifted k-meshes.", "BoltzTraP2 interpolated the bands from 492 k-points that symmetry leaves distinct, and misses further points near the edges by about 1 meV. The crystal's lattice planes lie up to 10.7 Å apart, so each k-point near a band edge was put on a line of 12 across the zone, at right angles to those planes. As a check, the sums were repeated with lines of half as many, and with a Fourier series that is smoother from one line to the next, each time with other random shifts. That changes the given tables of Seebeck coefficients and conductivities by 4% or less, with a coefficient's size taken as at least 86 μV/K and at most 500. Any that it changes by over 5%, or doesn't give, is null, as is an axis's coefficient wherever its conductivity is. So is any mass or power factor that rests on one, or itself changes by over 10%, or whose best doping isn't settled.", "The values without an axis are for grains of all orientations side by side. It can conduct under 5% as well along b as it does at best, so the coefficient there is of little use.", "The highest power factor is sought among the dopings of 10¹⁷ to 10²¹ per cm³ that give the coefficient the carriers' own sign, and leave the Fermi level within 0.5 eV of the gap. At 600 and 900 K it is still rising at one of those limits.", "The remaining notes are on the crystal's structure and ground state.", "Another structure of this formula, one built by analogy in space group P-1, lies 29 meV per atom below the crystal."]}, "run_times": {"this_property": ["r²SCAN+SOC single point with band energies, 6 runs (16 atoms, 48 k-points): from 14 s (bands at 7 k-points) to 59 s (bands at 84 k-points) on 16 vCPUs (Intel Xeon), summing to 2.9 min.", "Gaussian-process model of a hybrid's correction to the bands, 3 runs: 1 to 3 s each on 4 vCPUs (AMD EPYC), summing to 6 s.", "HSE06+SOC single point with band energies, 3 runs (16 atoms, 24 k-points, light settings): from 2.0 min (bands at 9 k-points) to 2.3 min (bands at 12 k-points) on 16 vCPUs (Intel Xeon), summing to 6.4 min.", "r²SCAN+SOC single point with band energies, 3 runs (16 atoms, 48 k-points): from 27 s (bands at 99 k-points) to 29 s (bands at 98 k-points) on 16 vCPUs (Intel Xeon), summing to 85 s.", "BoltzTraP2, band interpolation and Boltzmann transport, 3 runs (16 atoms, 16 bands): from 18 s (290 irreducible k-points) to 24 s (492 irreducible k-points) on 4 vCPUs (AMD EPYC), summing to 63 s.", "BoltzTraP2, band interpolation and search for valleys (16 atoms, 16 bands, 202 irreducible k-points): 4 s on 4 vCPUs (AMD EPYC).", "Together these used 2.9 vCPU-hours."]}}